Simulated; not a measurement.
{"formula": "HfAs2O7", "space_group": "P2_1/c", "property": "point defect", "of": {"defect": "Cl on O's site", "site": ["O", "4e", 0.4036, 0.2233, 0.9112]}, "method": {"name": "r²SCAN supercell at one k-point, searched from several starting structures in PBEsol, corrected for its size, and set against HSE06's band edges", "program": "VASP 6.6.1, with our DFT code for the band edges and the permittivity, and pydefect 0.10.1 for the correction"}, "notes": ["The remaining notes are on the crystal's structure and ground state.", "The gap in r²SCAN is typically 20 to 30% too narrow, by our tests."], "caution": "Some of these results are doubtful; see the notes after them.", "structure": {"cell": {"a": 5.423, "b": 13.27, "c": 10.186, "beta": 121.48}, "sites": [["Hf", "4e", 0.1314, 0.1531, 0.345], ["As", "4e", 0.2828, 0.6865, 0.5653], ["As", "4e", 0.3901, 0.0204, 0.69], ["O", "4e", 0.0191, 0.6768, 0.3828], ["O", "4e", 0.1395, 0.5282, 0.2186], ["O", "4e", 0.1822, 0.7457, 0.1666], ["O", "4e", 0.2676, 0.1197, 0.5729], ["O", "4e", 0.3294, 0.5623, 0.6314], ["O", "4e", 0.4036, 0.2233, 0.9112], ["O", "4e", 0.4621, 0.0665, 0.3649]], "relaxed_in": "r²SCAN", "starting_structure": "a guess, made by putting other elements into another crystal's structure, and relaxing or resizing it with learned potentials"}, "values": {"host_band_gap_eV": 6.24, "stable_charges": [1, -1], "transition_levels": [{"charges": "+1/-1", "above_valence_band_eV": 3.27, "below_conduction_band_eV": 2.97}], "formation_energy_with_fermi_level_at_valence_band_top_eV": {"+1": -1.37, "0": 2.43, "-1": 5.17}, "formation_energy_with_fermi_level_in_mid_gap_eV": 1.75, "growth_for_these_energies": {"favours_the_defect": "most", "chemical_potentials_from_elements_at_0_K_eV": {"Cl": -1.2, "O": -1.41}, "in_equilibrium_with": ["Cl₂ gas at 1000 K and 1 bar", "solid Hf₂O(AsO₄)₂ (structure by analogy)", "solid As₂O₃ from the Materials Project"]}}, "ground_state": {"method": "r²SCAN", "program": "our DFT code", "energy_above_hull_meV_per_atom": 0, "magnetic_order": "none"}, "notes_on_the_results": {"notes": ["Charges from +1 to −1 were calculated, in a supercell of 80 atoms whose images lie 10.2 Å apart. There, at one mean-value k-point, away from Γ, VASP relaxed 14 defect structures with PBEsol, and then, with r²SCAN, the best at each charge that the defect held. A relaxation stops, often at its first step in the second functional, once it is predicted to gain under 4 meV more in the first or 8 meV in the second, and that gain is counted. One that runs out of steps may have up to 50 meV left. The size correction (after Kumagai and Oba) uses a static permittivity of 8.0 to 8.5 by axis. Of three sites it is on the one that is lowest at a charge of +1, by 0.19 and 0.42 eV in PBEsol. Its other charges were started only there, and on another site its levels may differ. Of the seven sites that O has, only three were calculated.", "Aligned by the mean electrostatic potential, HSE06's valence-band top lies 0.82 eV below r²SCAN's, and its conduction-band bottom 0.47 eV above r²SCAN's, whose gap is 4.95 eV with the supercell's settings. These values leave out spin–orbit coupling, which hardly changes the ground state's gap. Unless it is said below, a deep level stays put while those edges move, so its depth changes by that edge's shift.", "The level (+1/−1) takes more than one electron at once (negative U), and there the charge 0 lies 0.52 eV higher.", "At a charge of +1, it has 1 As at 2.16 Å and 1 Hf at 2.72 Å, where O had 1 As at 1.66 Å and 1 Hf at 2.07 Å, and lies 0.6 Å off the site. At a charge of −1, it has 1 Hf at 2.37 Å, where O had 1 As at 1.66 Å and 1 Hf at 2.07 Å (of which 1 As is now 3.59 Å away), and lies 0.6 Å off the site, and one As atom has moved 1.7 Å away from the defect's site.", "Cl₂ and O₂ are taken as no richer than at 1000 K and 1 bar, and all else is at 0 K. With the Fermi level less than 1.37 eV above the valence-band top, or less than 1.07 eV below the conduction-band bottom, its energy is below zero, so it would form until it had pushed the Fermi level back. The supercell's shape and volume were held, and the strain around this Cl reaches its images, so the formation energies may be too high or too low.", "Only the nearest neighbours are listed, so longer bonds may be left out. HSE06 often makes so wide a gap too narrow, by a few tenths of an eV or, in the widest, by over 2 eV, so levels may lie further from one edge or both than is given, and one just inside the true gap may be missed. The edges' error also passes into the formation energies of charged states, and of those with a shallow or localised carrier."], "on_the_method": {"known_error": "Twenty donors' levels were 0.15 eV from measured ones on average, but the seven deeper than 0.1 eV were 0.4 off and the worst 1.4; formation energies were 0.5 eV off for Schottky and Frenkel pairs, nearly all in halides, and a like calculation of neutral oxygen vacancies was 0.8 eV off."}}, "run_times": {"this_property": ["Our DFT code, r²SCAN single point (40 atoms, 24 k-points): 13 s on 16 vCPUs (AMD EPYC).", "Our DFT code, HSE06 single point (40 atoms, 12 k-points): 2.5 min on 32 vCPUs (AMD EPYC).", "Our DFT code, r²SCAN single point with band energies (40 atoms, 40 k-points, bands at 4 k-points): 18 s on 16 vCPUs (AMD EPYC).", "Our DFT code, r²SCAN DFPT Γ-point phonons, permittivity and Born charges with their ground state (40 atoms, 24 k-points, further k-points of its own for the field's response): 3.9 min on 16 vCPUs (AMD EPYC).", "pydefect, finite-size charge corrections, 13 runs: 2 to 3 s each on 4 vCPUs (AMD EPYC), summing to 33 s.", "Its runs, timed or not, include those on the perfect crystal, and any on an element, but not those behind its hull of competing phases."]}}